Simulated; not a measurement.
{"property": "capture of carriers at a defect's level", "host": "monoclinic HfO₂", "formula": "HfO2", "space_group": "P2_1/c", "defect": "Ti on a site of Hf next to an interstitial N", "symbol": "Ti_Hf–N_i", "level": "(+1/0)", "method": "Every value is calculated by DFT, and not measured, in our plane-wave PAW DFT code. Each is under its method's name: the screened hybrid HSE06; DD-r²SCAN, which is r²SCAN with a share of 1/ε∞ = 0.22 of unscreened exact exchange; the middle-range hybrid HISS; or plain r²SCAN, whose gap is too narrow. The cell has 144 sites, on r²SCAN's lattice, with one mean-value k-point and smooth cutoffs centred on 510 eV (HSE06 and HISS) and 540 eV (DD-r²SCAN and r²SCAN). Each charge's start came from a search of many sites, shapes and spins in r²SCAN and HSE06, on an earlier build. HSE06 relaxed those starts. To find two states that a downhill path joins, one charge's structure is then given the other charge and relaxed. Each method relaxed both states at those spins, and followed each along the line through the minima, with closed shells kept unpolarised. Lower electronic states were searched for at both minima's structures, and not at the other points. The points take a looser SCF tolerance than the default, which moved a test's energy by under 0.2 meV. Where the carrier leaves its orbital on the defect, the difference of the two curves is extended as a straight line. Levels have Kumagai and Oba's correction (Phys. Rev. B 89, 195205), and count from that method's own band edges. The ions beyond the cell are added, as a second vibration that a point charge displaces, to the relaxation energies, Huang–Rhys factors, light, barriers and cross-sections. Cross-sections follow Alkauskas, Yan and Van de Walle (Phys. Rev. B 90, 075202), on each method's anharmonic curves. All take HSE06's electron–phonon coupling with the bands within 26 meV of the edge, uncorrected for the cell's charge, and a point charge's Sommerfeld factor at HSE06's harmonic mean mass. That analysis is by our own code. There is no spin–orbit coupling, dispersion term, vibrational entropy or narrowing of the gap by vibrations.", "lab_check": {"result": "This kind missed most of the marks that were set before it was compared with measurements. Only its levels passed. The figures are HSE06's, mostly for Si, Ge and GaN, and no gate oxide or silicon nitride was checked.", "levels": "Passed in HSE06 and DD-r²SCAN, and missed in the other two. 55 of 57 were found, and missed by 0.13 eV on average (10% of the gap), and by up to 0.67. DD-r²SCAN's missed by 0.13, HISS's by 0.18 and r²SCAN's by 0.28. Differences within a host missed by 0.14 eV, which is 90% of their mean size, though those over 0.2 eV had the right sign in 93% of pairs. The only three in oxides (Ga₂O₃ and ZnO) were all about 0.4 eV too shallow (34 to 71% of their depth). HSE06's gaps of GaN and AlN are 8% too narrow, and the other hybrids' 5 to 16% too wide. Oxides' gaps may be further off.", "relaxation_energies": "Missed. 20 were too large by 0.17 eV on average (53% of the measured mean), as an offset and not a factor, and the other hybrids' were larger still. In GaN about 0.07 eV of that comes from how the measured ones are defined. Changes within a host were good to 28%, and those over 0.1 eV had the right sign in 96% of pairs. Ten phonon energies were 37% too low, largely as they leave out the ions beyond the cell.", "light": "Missed. All 16 energies were too low, by 0.45 eV on average (17%; DD-r²SCAN's missed by 12% and HISS's by 11%) and by up to 1.3 in ZnO, though changes over 0.2 eV within a host all had the right sign. Ten widths in GaN were within 11% on average, but their order was unreliable.", "cross_sections": "Missed badly. 30 of 44 got a value. The 16 that release under three times their relaxation energy were off by a median factor of 10, and by up to 10⁵. The other 14 were off by a median factor of about 6,000, and by up to 10¹⁰ or more, nearly all too low, as were all 7 at attractive centres.", "barriers": "Missed. The cross-sections' own had a value for only 11, which missed by 0.02 eV on average, or as much as their size. Of the 16 classical barriers on the curves, 8 were under 0.1 eV, and the rest were 0.12 to 2.3 eV. So a high barrier or a small cross-section here doesn't show that the real capture is slow."}, "known_error": "A random sample, of 69 levels of 25 defects, was repeated in HSE06 in a cell about twice as large, at one k-point. In gaps over 2 eV the levels moved by 0.3% of the gap on average, the relaxation energies by 1.5% of their mean and the barriers by 5% of theirs. In narrower gaps those were 1.3%, 7% and 27%, the last mostly in a few cases. Cross-sections typically moved under twofold, but at worst by over 10⁵ (in Ge). By the later, fuller set of those repeats, about one in nine distances between the minima, and one in seven Huang–Rhys factors, moved by 10% or more. Searching 26 crossings in all coordinates changed their barriers by about 20% of their mean, and lowered 5 by over 0.1 eV. In a small cell, VASP's HSE06 repeated 172 sums of the two relaxation energies to 0.3% of their mean in the wider gaps, and to 0.5% in the narrower. In one more it ended in another electronic state, and was 55% higher. A barrier that rests on an extended curve is rough. Searching 61 defects again, with three times the random moves, found a lower state at 7 of their 183 stable charges (4%).", "definitions": "Q is the mass-weighted distance along the straight line from the higher charge's minimum (x = 0) to the lower's (x = 1). A charge's relaxation energy is its energy at the other's structure above its own minimum. Its phonon energy is from the cell's curvature along Q about that minimum, and its Huang–Rhys factor counts the phonons in its relaxation. A barrier on the curves is the least classical energy at which the two states meet, with the carrier at its band's edge. Tunnelling or a crossing off the line can make a real activation energy far lower, and a repulsive centre's field adds to it. Marcus's is (released − λ)²/4λ, for the mean relaxation energy λ, where the two are within twofold. A capture is inverted if it releases more than the final charge's relaxation energy. Light's energies are vertical ones, between the level and that band's edge. They're given where they lie in the gap and both charges keep the carrier on the defect, and don't show that it glows. A width is at half height, for a Gaussian. It takes one vibration along the line for all those in the cell, and so is narrower than they would give wherever soft and stiff ones both take part. A cross-section is for direct capture by many phonons alone, into one final structure, and is the coefficient over √(3kT/m), with the density-of-states mass. It leaves out capture through excited or hydrogen-like states, other vibrations, Auger capture and light, so a real one can be far larger. The carrier is taken to be in its band, though many oxides trap holes by themselves. A host's atom between the sites, with an empty site beside it, has sometimes just swung aside by about 1 Å, with its bonds whole. A small v is a vacancy.", "notes_with_values_in_HSE06_unless_they_name_another_method": ["In this host HSE06 traps a hole with no defect, about 0.11 eV from its band's edge. So a defect binds one only by as much as its level is deeper than that.", "Some of these results are doubtful; see the notes after them."], "band_gap_eV": {"HSE06": 5.72, "DD-r²SCAN": 6.58, "HISS": 6.58, "r²SCAN": 4.59}, "level_above_valence_band_eV": {"HSE06": 3.58, "DD-r²SCAN": 3.88, "HISS": 3.77, "r²SCAN": 3.11}, "distance_between_the_minima_u½Å": {"HSE06": 1.67, "DD-r²SCAN": 1.69, "HISS": 1.76, "r²SCAN": 1.55}, "longest_move_of_an_atom_Å": {"HSE06": 0.13, "DD-r²SCAN": 0.13, "HISS": 0.15, "r²SCAN": 0.11}, "part_of_each_relaxation_energy_from_ions_beyond_the_cell_eV": 0.28, "states": [{"charge": 1, "net_spin_μB": 0, "structure_in_HSE06": "One N lies between the sites, with 2 O at 1.41 to 1.43 Å, 1 Ti at 1.98 Å and 2 Hf at 2.67 to 2.94 Å. Those two atoms are 1.98 Å apart.", "relaxation_energy_eV": {"HSE06": 0.95, "DD-r²SCAN": 0.98, "HISS": 1.04, "r²SCAN": 0.85}, "phonon_energy_meV": {"HSE06": 46, "DD-r²SCAN": 47, "HISS": 46, "r²SCAN": 46}, "Huang_Rhys_factor": {"HSE06": 18.0, "DD-r²SCAN": 18.0, "HISS": 20.0, "r²SCAN": 16.0}}, {"charge": 0, "net_spin_μB": 1, "structure_in_HSE06": "One Ti lies on a 7-fold site of Hf, with 1 N at 2.05 Å and 7 O at 2.11 to 2.21 Å. One N lies between the sites, with 2 O at 1.43 to 1.45 Å, 1 Ti at 2.05 Å and 1 Hf at 2.50 Å. Those two atoms are 2.05 Å apart.", "relaxation_energy_eV": {"HSE06": 0.96, "DD-r²SCAN": 1.0, "HISS": 1.06, "r²SCAN": 0.84}, "phonon_energy_meV": {"HSE06": 44, "DD-r²SCAN": 45, "HISS": 45, "r²SCAN": 44}, "Huang_Rhys_factor": {"HSE06": 19.0, "DD-r²SCAN": 19.0, "HISS": 21.0, "r²SCAN": 16.0}}], "electron_capture": {"reaction": "Ti_Hf–N_i(+1) + e⁻ → Ti_Hf–N_i(0)", "centre": "attractive", "energy_released_eV": {"HSE06": 2.14, "DD-r²SCAN": 2.7, "HISS": 2.81, "r²SCAN": 1.47}, "barrier_rests_on_an_extended_curve_in": "r²SCAN", "Marcus's_barrier_eV": {"HSE06": 0.37, "DD-r²SCAN": 0.74, "HISS": 0.74, "r²SCAN": 0.12}, "emitted_light_eV": {"HSE06": 1.18, "DD-r²SCAN": 1.7, "HISS": 1.75, "r²SCAN": 0.64}, "its_width_at_0_K_eV": {"HSE06": 0.55, "DD-r²SCAN": 0.56, "HISS": 0.57}, "absorbed_light_that_frees_the_carrier_eV": {"HSE06": 3.08, "DD-r²SCAN": 3.68, "HISS": 3.84, "r²SCAN": 2.33}, "doubts_on_the_cross_section": "An attractive centre often captures much faster through its hydrogen-like states.", "direct_multiphonon_cross_section_at_300_K_cm²": {"HSE06": 6.8e-18, "DD-r²SCAN": 8.8e-21, "HISS": 8.9e-21, "r²SCAN": 8.8e-16}, "its_range_among_the_hybrids_in_decades": 2.9, "in_HSE06": {"coupling_eV_per_u½Å": 0.013, "coupling_taken_at": "Ti_Hf–N_i(0)", "Sommerfeld_factor_at_300_K": 10.0, "coefficient_at_300_K_cm³_per_s": 6.3e-11, "cross_section_cm²": {"150 K": 4.6e-18, "450 K": 1.5e-17}, "its_activation_energy_near_300_K_eV": 0.04}}, "hole_capture": {"reaction": "Ti_Hf–N_i(0) + h⁺ → Ti_Hf–N_i(+1)", "centre": "neutral", "energy_released_eV": {"HSE06": 3.58, "DD-r²SCAN": 3.88, "HISS": 3.77, "r²SCAN": 3.11}, "Marcus's_barrier_eV": {"HSE06": 1.82, "DD-r²SCAN": 2.12, "HISS": 1.77, "r²SCAN": 1.52}, "emitted_light_eV": {"HSE06": 2.63, "DD-r²SCAN": 2.9, "HISS": 2.73, "r²SCAN": 2.26}, "its_width_at_0_K_eV": {"HSE06": 0.54, "DD-r²SCAN": 0.55, "HISS": 0.56, "r²SCAN": 0.52}, "absorbed_light_that_frees_the_carrier_eV": {"HSE06": 4.54, "DD-r²SCAN": 4.88, "HISS": 4.83, "r²SCAN": 3.95}, "doubts_on_the_cross_section": "In HSE06 the capture releases over three times its relaxation energy, where one vibration gives far too little, and other routes usually take over. The coupling along the line is very weak, as it is where symmetry forbids it, so other vibrations, or a band just past the edge, may carry the capture.", "direct_multiphonon_cross_section_at_300_K_cm²": {"HSE06": "under 1e-24", "DD-r²SCAN": "under 1e-24", "HISS": "under 1e-24", "r²SCAN": "under 1e-24"}, "in_HSE06": {"coupling_eV_per_u½Å": 0.0011, "coupling_taken_at": "Ti_Hf–N_i(+1)", "Sommerfeld_factor_at_300_K": 1.0}}, "agreement_between_methods": {"the_level_lies": {"in the gap's upper half": "HSE06, DD-r²SCAN, HISS and r²SCAN"}, "the_lower_barrier_on_the_curves_is": {"the electron's": "HSE06, DD-r²SCAN, HISS and r²SCAN"}, "the_electron's_capture_is": {"inverted": "HSE06, DD-r²SCAN, HISS and r²SCAN"}, "the_hole's_capture_is": {"inverted": "HSE06, DD-r²SCAN, HISS and r²SCAN"}, "range_of_λ_among_the_hybrids_as_percent_of_its_mean": 10}, "atoms_in_HSE06": {"orbital_that_takes_the_carrier": "By Löwdin's projections at x = 0.5 and one k-point, which can make like atoms differ, it has 85% on Ti1 (mostly d), and 0% on the half of the atoms that is furthest from the defect.", "bonds_and_near_distances_that_change_most_Å_from_+1_to_0": ["Hf1–N1 2.668 → 2.500", "O3–Ti1 2.029 → 2.159", "O4–Ti1 2.034 → 2.152", "O5–Ti1 2.039 → 2.141", "O4–Hf3 2.284 → 2.190", "Hf2–O2 2.287 → 2.204"], "columns": "atom | place at x = 0, in Å from the defect's middle | move to x = 1, in Å | moments at x = 0 and 1, in μB | Bader charges likewise", "nearest_atoms": ["N1 | -0.83 0.04 0.53 | -0.09 -0.04 0.08 | 0.00 -0.01 | -0.06 -0.14", "O1 | -0.66 1.37 0.10 | -0.06 -0.02 0.09 | 0.00 0.01 | -0.91 -0.95", "O2 | -1.06 -0.80 -0.60 | -0.12 -0.01 0.04 | 0.00 0.01 | -0.93 -0.97", "O3 | 2.23 1.12 -1.43 | 0.07 0.04 -0.07 | 0.00 0.02 | -1.37 -1.40", "O4 | 1.37 -1.43 0.85 | 0.01 -0.06 0.08 | 0.00 0.02 | -1.36 -1.39", "O5 | 1.72 -1.48 -1.67 | 0.04 -0.04 -0.02 | 0.00 0.01 | -1.37 -1.40", "O6 | -0.02 0.63 -2.34 | -0.02 0.03 -0.02 | 0.00 0.00 | -1.33 -1.35", "O7 | 1.71 1.07 1.10 | 0.03 0.02 0.03 | 0.00 0.01 | -1.38 -1.40", "O8 | -0.97 0.82 2.92 | 0.00 0.02 0.02 | 0.00 0.00 | -1.34 -1.34", "O9 | -1.54 -2.02 1.88 | -0.02 -0.05 0.03 | 0.00 0.00 | -1.35 -1.34", "Hf1 | -2.59 -0.36 2.50 | 0.03 0.01 -0.03 | 0.00 0.00 | 2.78 2.77", "Hf2 | -2.29 -2.64 -0.02 | 0.00 0.00 -0.01 | 0.00 0.00 | 2.77 2.77", "Hf3 | 0.24 -2.98 2.09 | 0.01 0.01 0.00 | 0.00 0.00 | 2.77 2.77"]}, "curves_in_HSE06": {"columns": "x | Q in u½Å | the cell's energy in eV above its own minimum, of Ti_Hf–N_i(+1) | of Ti_Hf–N_i(0). Brackets mark a point that the curve leaves out, as one charge's electrons are changing their state there or before it, and a dash one that wasn't obtained.", "points": ["-1.81 | -3.02 | 2.619 | –", "-1.36 | -2.26 | 1.415 | (3.448)", "-0.91 | -1.52 | 0.613 | 2.494", "-0.45 | -0.76 | 0.147 | 1.437", "0.00 | 0.00 | 0.000 | 0.673", "0.25 | 0.42 | 0.043 | 0.376", "0.50 | 0.84 | 0.170 | 0.166", "0.75 | 1.25 | 0.377 | 0.041", "1.00 | 1.67 | 0.663 | 0.000", "1.46 | 2.44 | 1.386 | 0.138", "1.96 | 3.27 | 2.457 | 0.599", "2.47 | 4.13 | 3.849 | 1.402", "3.00 | 5.01 | 5.626 | 2.607"]}, "host_crystal": {"primitive_cell_Å": ["5.1136 0.0000 -0.0068", "0.0000 5.1816 0.0000", "-0.8647 0.0000 5.2237"], "supercell_matrix": [[-1, 2, -1], [1, 2, 1], [2, -1, -1]], "nearest_image_Å": 12.4, "means_over_directions_in_r²SCAN": {"optical_permittivity": 4.55, "static_permittivity": 17.6, "mean_longitudinal_optical_phonon_meV": 83}, "masses_of_one_band_and_valley_in_HSE06": {"electron": {"density_of_states": 1.6, "harmonic_mean": 1.3}, "hole": {"density_of_states": 3.1, "harmonic_mean": 2.7}}}, "notes_on_the_results": {"notes_with_values_in_HSE06_unless_they_name_another_method": ["This Ti_Hf–N_i(0) lies 0.77 eV above the lowest that was found at that charge, and so is metastable. The level between the two charges' lowest states is at 2.81 eV from the valence band's edge.", "Ti_Hf–N_i(0) is never the lowest charge (a negative U), by at least 0.13 eV: +1 and -1 are equal at 2.68 eV from the valence band's edge."]}, "run_times": ["HSE06 relaxation and search for lower electronic states in our DFT code, 4 runs (145 atoms): 34 to 61 s each on one H100.", "HSE06 in our DFT code: both charges' relaxations, the points of both curves, and the searches for lower electronic states (145 atoms): 260 s on one H100.", "HSE06 relaxation of the perfect supercell, and band edges in the primitive cell, in our DFT code (144 atoms): 19 s on one H200.", "HSE06 electron–phonon couplings with the band edges in our DFT code (145 atoms): 158 s on one H100.", "DD-r²SCAN in our DFT code: both charges' relaxations, the points of both curves, and the searches for lower electronic states (145 atoms): 318 s on one H100.", "DD-r²SCAN relaxation of the perfect supercell, and band edges in the primitive cell, in our DFT code (144 atoms): 17 s on one H200.", "HISS in our DFT code: both charges' relaxations, the points of both curves, and the searches for lower electronic states (145 atoms): 340 s on one H100.", "HISS relaxation of the perfect supercell, and band edges in the primitive cell, in our DFT code (144 atoms): 49 s on one H200.", "r²SCAN in our DFT code: both charges' relaxations, the points of both curves, and the searches for lower electronic states (145 atoms): 1,343 s on 32 vCPUs (AMD EPYC 9755).", "r²SCAN relaxation of the perfect supercell, and band edges in the primitive cell, in our DFT code (144 atoms): 20 s on 32 vCPUs (AMD EPYC)."]}